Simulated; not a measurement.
{"formula": "Zr2Pd2Ga3", "space_group": "C2/m", "property": "electric field gradients and quadrupole couplings", "method": {"name": "r²SCAN", "program": "our DFT code", "known_error": "In our tests on 74 crystals, 83 quadrupole couplings of various elements lay typically 10% from the measured ones, and within 25% four times in five, though small ones can be far off."}, "notes": ["The gradients are for atoms at rest. Vzz is the tensor's principal value of largest size. A coupling is the size of eQVzz/h, for the isotope's tabulated quadrupole moment Q (Stone, IAEA, INDC(NDS)-0833, 2021). A site's number counts its element's sites in the structure's order.", "The gradient at Pd is what is left of large parts that cancel. In our repeats of gradients over 0.3 × 10²¹ V/m² that passed our other checks, our DFT code's and VASP's sizes differed by over a quarter at 3 of 36 sites of Pd and 12 of 55 of Pt."], "caution": "Some of these results are doubtful; see the notes after them.", "values": {"sites": {"Zr": {"Vzz_1e21_V_per_m2": 0.35, "asymmetry": 0.88, "isotope": "91Zr", "quadrupole_coupling_size_MHz": 1.5, "highest_NQR_line_MHz": 0.403}, "Pd": {"Vzz_1e21_V_per_m2": -4.79, "asymmetry": 0.15, "isotope": "105Pd", "quadrupole_coupling_size_MHz": 76.5, "highest_NQR_line_MHz": 22.8}, "Ga1": {"Vzz_1e21_V_per_m2": -3.13, "asymmetry": 0.24, "Vzz_axis": "at 78° to its shortest bond (to Ga)", "isotope": "69Ga", "quadrupole_coupling_size_MHz": 12.9, "highest_NQR_line_MHz": 6.53}, "Ga2": {"Vzz_1e21_V_per_m2": -5.45, "asymmetry": 0.43, "Vzz_axis": "at 82° to its shortest bond (to Pd)", "isotope": "69Ga", "quadrupole_coupling_size_MHz": 22.5, "highest_NQR_line_MHz": 11.6}}}, "structure": {"cell": {"a": 9.776, "b": 3.977, "c": 6.698, "beta": 114.03}, "sites": [["Zr", "4i", 0.3614, 0, 0.2289], ["Pd", "4i", 0.1147, 0, 0.427], ["Ga", "2a", 0, 0, 0], ["Ga", "4i", 0.3433, 0, 0.7854]], "relaxed_in": "r²SCAN", "starting_structure": "a calculated one from the Alexandria database"}, "ground_state": {"method": "r²SCAN", "program": "our DFT code", "energy_above_hull_meV_per_atom": 76, "magnetic_order": "none"}, "notes_on_the_results": {"notes": ["By Löwdin's projections, Ga1's p orbital along the axis of Vzz holds 0.92 electrons, and the two across it 0.76 each on average; Ga2's p orbital along the axis of Vzz holds 0.95 electrons, and the two across it 0.77 each on average. These counts move charge from anions to cations, so they compare only between sites with like neighbours, and to about 0.03 electron. In our tests an imbalance of under 0.2 electron followed the gradient poorly.", "At Zr and Pd, a coarser mesh of k-points may change the gradient by up to a quarter, or by 0.04 × 10²¹ V/m² where it is small.", "Where the asymmetry is near 1, Vzz's sign and axis say little."]}, "run_times": {"this_property": ["Our DFT code, r²SCAN single point with electric field gradients, 2 runs (7 atoms): 25 s (1,728 k-points) and 42 s (3,600 k-points) on 16 vCPUs (Intel Xeon).", "Our DFT code, r²SCAN single point (7 atoms, 800 k-points): 20 s on 16 vCPUs (Intel Xeon).", "Together these used 23 vCPU-minutes."]}}